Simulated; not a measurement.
{"formula": "AcBi3S6", "space_group": "P2_1/m", "property": "point defect", "of": {"defect": "S on Bi's site", "site": ["Bi", "2e", 0.3445, 0.25, 0.9042]}, "method": {"name": "HSE06 supercell at one k-point, with the atoms held where r²SCAN+rVV10 left them after a search in PBEsol, and corrected for its size", "program": "VASP 6.6.1, with our DFT code for the band gap and the permittivities, and pydefect 0.10.1 for the correction", "known_error": "This sort of defect wasn't checked systematically, but donors' levels deeper than 0.1 eV were 0.3 eV from measured ones on average, and anion vacancies' 0.5 eV."}, "notes": ["Charges from +1 to −1 were calculated, in a supercell of 60 atoms whose images lie 11.6 Å apart. There, at one mean-value k-point, away from Γ, VASP relaxed 13 defect structures with PBEsol, and then, with r²SCAN+rVV10, the best at each charge that the defect held. A relaxation stops, often at its first step in the second functional, once it is predicted to gain under 4 meV more in the first or 8 meV in the second, and that gain is counted. One that runs out of steps may have up to 50 meV left. The size correction (after Kumagai and Oba) uses a static permittivity of 22 to 51 by axis. Of three sites it is on the one that is lowest at a charge of +1, by 0.11 and 0.13 eV in PBEsol. Its other charges were started only there, and on another site its levels may differ.", "Only the nearest neighbours are listed, so longer bonds may be left out.", "The remaining notes are on the crystal's structure and ground state.", "Without spin–orbit coupling, the gap in r²SCAN+rVV10 of a compound of Pb, Bi or Po can be far wider than the real one, as it is in PbTe and Bi₂Te₃.", "With spin–orbit coupling a gap in r²SCAN+rVV10 is usually too narrow, so it needn't be nearer the real one than the gap without."], "structure": {"cell": {"a": 11.604, "b": 4.088, "c": 11.766, "beta": 107.63}, "sites": [["Bi", "2e", 0.0551, 0.25, 0.1645], ["Bi", "2e", 0.3445, 0.25, 0.9042], ["Bi", "2e", 0.814, 0.25, 0.5206], ["Ac", "2e", 0.4545, 0.25, 0.3059], ["S", "2e", 0.0256, 0.25, 0.3835], ["S", "2e", 0.0996, 0.25, 0.9259], ["S", "2e", 0.3816, 0.25, 0.5353], ["S", "2e", 0.5745, 0.25, 0.8969], ["S", "2e", 0.6994, 0.25, 0.2486], ["S", "2e", 0.7572, 0.25, 0.7247]], "relaxed_in": "r²SCAN+rVV10", "starting_structure": "a calculated one from the Open Quantum Materials Database"}, "values": {"host_band_gap_eV": 2.04, "stable_charges": [1, -1], "transition_levels": [{"charges": "+1/-1", "above_valence_band_eV": 1.08, "below_conduction_band_eV": 0.96}]}, "ground_state": {"method": "r²SCAN+rVV10", "program": "our DFT code", "energy_above_hull_meV_per_atom": 0, "magnetic_order": "none"}, "notes_on_the_results": {"notes": ["VASP then ran HSE06 on three of the defect's structures and on the perfect cell, with the atoms held. Those are the states that were stable in r²SCAN or might become so, and the hybrid hasn't tested any other charge. The valence-band top is the perfect cell's highest level, moved by r²SCAN's step from its k-point to the true top, and the gap of 2.0 eV is HSE06's by our DFT code. These values leave out spin–orbit coupling, which narrows the ground state's gap by 0.62 eV.", "As the Fermi level rises through the gap, the defect's charge goes from +1 to −1. (+1/−1) lies 1.08 eV above the valence-band top and 0.96 eV below the conduction-band bottom. It takes more than one electron at once (negative U), and there the charge 0 lies 0.20 eV higher.", "Counting from the valence-band top, the study from r²SCAN+rVV10's energies, in the same gap, has (+1/−1) at 1.11 eV.", "At a charge of +1, it has 3 S at 2.06 to 2.12 Å, where Bi had 6 S at 2.67 to 3.03 Å (of which 3 S are now 3.30 to 3.41 Å away), and lies 0.6 Å off the site. At a charge of −1, it has 2 S at 2.03 to 2.10 Å, where Bi had 6 S at 2.67 to 3.03 Å (of which 4 S are now 3.09 to 3.75 Å away), and lies 0.8 Å off the site."]}, "run_times": {"this_property": ["Our DFT code, r²SCAN single point, 2 runs (20 atoms): 63 s (18 k-points) and 72 s (84 k-points) on 4 vCPUs (Intel Xeon).", "Our DFT code, r²SCAN single point with band energies, 3 runs (20 atoms, 18 k-points): from 47 s (bands at 35 k-points) to 75 s (bands at 67 k-points) on 4 vCPUs (Intel Xeon), summing to 3.2 min.", "Our DFT code, r²SCAN single point with band energies (20 atoms, 48 k-points, bands at 4 k-points): 26 s on 16 vCPUs (Intel Xeon).", "Our DFT code, HSE06 single point with band energies (20 atoms, 15 k-points, bands at 3 k-points): 1.9 min on 32 vCPUs (Intel Xeon).", "Our DFT code, r²SCAN DFPT Γ-point phonons, permittivity and Born charges with their ground state (20 atoms, 36 k-points, 144-point k-mesh for the field's response in a reduced basis): 36 min on 16 vCPUs (Intel Xeon).", "Our DFT code, r²SCAN DFPT permittivity and Born charges with their ground state (20 atoms, 120 k-points, 384-point k-mesh for the field's response in a reduced basis): 20 min on 16 vCPUs (Intel Xeon).", "pydefect, finite-size charge corrections, 14 runs: 2 to 3 s each on 4 vCPUs (AMD EPYC), summing to 33 s.", "Its runs, timed or not, include those on the perfect crystal, and the semilocal search for the defect's structures."]}}